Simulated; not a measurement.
{"formula": "Rb3AgHg2Cl8", "space_group": "P-3m1", "property": "Bader charges", "method": {"name": "r²SCAN+rVV10, with Bader's analysis of the density", "program": "our DFT code", "known_error": "In our tests on over 100 crystals, our DFT code's and VASP's mean charges of an element differed by 0.01 e in the median, and by about 0.3 e at most, in perchlorates, where our DFT code's match a calculation with all the electrons."}, "notes": ["Sites are numbered by element in the order of the structure's list, and are given only where an element's atoms differ by 0.05 e or more.", "A Bader charge is not an oxidation state: in a salt it's usually smaller, and in an alloy it also counts how the atoms share the space.", "Our own script averages the atoms' charges, and gives any maximum of the density on a bond between two like atoms of a non-metal or metalloid to those atoms.", "The values leave out spin–orbit coupling.", "The remaining notes are on the crystal's structure and ground state.", "r²SCAN+rVV10 puts Cu's and Ag's filled d levels too high, so such a compound's gap is typically 1 to 2 eV too narrow, and can close."], "values": {"mean_charges_e": {"Rb": 0.89, "Ag": 0.66, "Hg": 0.85, "Cl": -0.63}, "charges_of_unlike_sites_e": {"Cl1": -0.58, "Cl2": -0.65}, "mean_basin_volumes_Å3": {"Rb": 30.2, "Ag": 18.1, "Hg": 25.0, "Cl": 33.6}}, "structure": {"cell": {"a": 7.226, "c": 9.462}, "sites": [["Rb", "1a", 0, 0, 0], ["Rb", "2d", "1/3", "2/3", 0.406], ["Ag", "1b", 0, 0, 0.5], ["Hg", "2d", "1/3", "2/3", 0.8248], ["Cl", "2d", "1/3", "2/3", 0.077], ["Cl", "6i", 0.1614, 0.8386, 0.6823]], "relaxed_in": "r²SCAN+rVV10", "starting_structure": "a calculated one from the Alexandria database"}, "ground_state": {"method": "r²SCAN+rVV10", "program": "our DFT code", "energy_above_hull_meV_per_atom": 60, "magnetic_order": "none"}, "run_times": {"this_property": ["Our DFT code, r²SCAN+rVV10 single point with Bader charges (14 atoms, 100 k-points): 32 s on 4 vCPUs (Intel Xeon)."]}}